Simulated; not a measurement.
{"formula": "In4Sn3O12", "space_group": "P1", "property": "point defect", "of": {"defect": "Cr on Sn's site", "site": ["Sn", "1a", 0.3968, 0.6902, 0.8627]}, "method": {"name": "HSE06 supercell at one k-point, with the atoms held where r²SCAN left them after a search in PBEsol, and corrected for its size", "program": "VASP 6.6.1, with our DFT code for the band gap and the permittivities, and pydefect 0.10.1 for the correction", "known_error": "Twelve levels of V to Ni in five semiconductors, none an oxide or halide, lay 0.2 eV too near the valence band on average and up to 0.75."}, "notes": ["VASP then ran HSE06 on four of the defect's structures and on the perfect cell, with the atoms held. Those are the states that were stable in r²SCAN or might become so, and the hybrid hasn't tested any other charge. The valence-band top is the perfect cell's highest level, moved by r²SCAN's step from its k-point to the true top, and the gap of 2.7 eV is HSE06's by our DFT code. These values leave out spin–orbit coupling, which hardly changes the ground state's gap.", "Only the nearest neighbours are listed, so longer bonds may be left out.", "The remaining notes are on the crystal's structure and ground state.", "The gap of an oxide of Zn, Cd, In or tetravalent Sn in r²SCAN is often half the real one."], "caution": "Some of these results are doubtful; see the notes after them.", "structure": {"cell": {"a": 6.184, "b": 6.242, "c": 6.273, "alpha": 99.47, "beta": 99.46, "gamma": 99.46}, "sites": [["In", "1a", 0, 0, 0], ["In", "1a", 0.0924, 0.5525, 0.2547], ["In", "1a", 0.5343, 0.2897, 0.18], ["In", "1a", 0.7058, 0.8153, 0.4666], ["Sn", "1a", 0.2558, 0.0831, 0.5444], ["Sn", "1a", 0.3968, 0.6902, 0.8627], ["Sn", "1a", 0.7922, 0.3746, 0.7243], ["O", "1a", 0.0781, 0.5859, 0.9063], ["O", "1a", 0.2159, 0.2647, 0.294], ["O", "1a", 0.3022, 0.7595, 0.5544], ["O", "1a", 0.3403, 0.0032, 0.9568], ["O", "1a", 0.4521, 0.373, 0.7511], ["O", "1a", 0.478, 0.6252, 0.1739], ["O", "1a", 0.574, 0.105, 0.4609], ["O", "1a", 0.7147, 0.7684, 0.8058], ["O", "1a", 0.8106, 0.2736, 0.0248], ["O", "1a", 0.8144, 0.4975, 0.4479], ["O", "1a", 0.9856, 0.1179, 0.6822], ["O", "1a", 0.9841, 0.8667, 0.2874]], "relaxed_in": "r²SCAN", "starting_structure": "a calculated one from the Materials Project"}, "values": {"host_band_gap_eV": 2.75, "stable_charges": [2, 1, 0, -1], "transition_levels": [{"charges": "+2/+1", "above_valence_band_eV": 0.74, "below_conduction_band_eV": 2.01}, {"charges": "+1/0", "above_valence_band_eV": 1.23, "below_conduction_band_eV": 1.52}, {"charges": "0/-1", "above_valence_band_eV": 1.98, "below_conduction_band_eV": 0.77}]}, "ground_state": {"method": "r²SCAN", "program": "our DFT code", "energy_above_hull_meV_per_atom": 40, "magnetic_order": "none"}, "notes_on_the_results": {"notes": ["Charges from +2 to −2 were calculated, in a supercell of 76 atoms whose images lie 9.5 Å apart. There, at one mean-value k-point, away from Γ, VASP relaxed 28 defect structures with PBEsol, and then, with r²SCAN, the best at each charge that the defect held. A relaxation stops, often at its first step in the second functional, once it is predicted to gain under 4 meV more in the first or 8 meV in the second, and that gain is counted. One that runs out of steps may have up to 50 meV left. The size correction (after Kumagai and Oba) uses a static permittivity of 15.9 to 19.7 by axis. Of three sites it is on the one that is lowest at a charge of +2, by 0.62 and 1.21 eV in PBEsol. Its other charges were started only there, and on another site its levels may differ.", "As the Fermi level rises through the gap, the defect's charge goes from +2 to +1, then 0, then −1. (+2/+1) lies 0.74 eV above the valence-band top and 2.01 eV below the conduction-band bottom. (+1/0) lies 1.23 eV above the valence-band top and 1.52 eV below the conduction-band bottom. (0/−1) lies 1.98 eV above the valence-band top and 0.77 eV below the conduction-band bottom.", "Counting from the valence-band top, the study from r²SCAN's energies, in the same gap, has (+2/+1) at 1.40 eV; (+1/0) at 1.81 eV; (0/−1) at 2.43 eV.", "At a charge of +2, it has 6 O at 1.72 to 2.17 Å, where Sn had 6 O at 2.05 to 2.09 Å. At a charge of +1, with one unpaired electron and 79% of the atoms' spin on one Cr, it has 6 O at 1.77 to 2.10 Å, where Sn had 6 O at 2.05 to 2.09 Å. At a charge of 0, with two unpaired electrons and 90% of the atoms' spin on one Cr, it has 6 O at 1.85 to 2.06 Å, where Sn had 6 O at 2.05 to 2.09 Å. At a charge of −1, with three unpaired electrons and 94% of the atoms' spin on one Cr, it has 6 O at 1.99 to 2.03 Å, where Sn had 6 O at 2.05 to 2.09 Å.", "At a charge of +2, HSE06 leaves a force of 0.9 eV/Å, net of any in the perfect cell, on an atom, so that state might gain up to some tenths of an eV by relaxing.", "At a charge of 0 and −2 at least one starting structure didn't settle, or rearranged the whole cell, and is left out. Where Cr has a partly filled d or f shell, its levels are less sure, since its structures and spins are r²SCAN's, and a hybrid too can misplace such a shell.", "HSE06 often makes so wide a gap too narrow, by a few tenths of an eV or, in the widest, by over 2 eV, so levels may lie further from one edge or both than is given, and one just inside the true gap may be missed.", "Another form of this crystal is 1 meV per atom lower, so this one may be unstable to a distortion that this supercell can't hold."]}, "run_times": {"this_property": ["Our DFT code, r²SCAN single point (19 atoms, 48 k-points): 17 s on 4 vCPUs (AMD EPYC).", "Our DFT code, HSE06 single point with band energies (19 atoms, 48 k-points, bands at 1 k-point): 2.6 min on 16 vCPUs (AMD EPYC).", "Our DFT code, r²SCAN single point with band energies (19 atoms, 100 k-points, bands at 4 k-points): 13 s on 16 vCPUs (AMD EPYC).", "Our DFT code, r²SCAN DFPT Γ-point phonons, permittivity and Born charges with their ground state (19 atoms, 75 k-points, further k-points of its own for the field's response): 5.1 min on 16 vCPUs (AMD EPYC).", "pydefect, finite-size charge corrections, 25 runs: 1 to 4 s each on 4 vCPUs, summing to 54 s.", "Its runs, timed or not, include those on the perfect crystal, and the semilocal search for the defect's structures."]}}